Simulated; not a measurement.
{"formula": "TmIr2", "space_group": "Fd-3m", "property": "Mössbauer parameters", "of": {"nucleus": "193Ir"}, "method": {"name": "r²SCAN", "program": "our DFT code", "known_error": "These runs use's own PAW data, which differ from the ground state's."}, "notes": ["Spin–orbit coupling is left out, which can move the gradients at and beside Ir. In our tests it moved some heavy elements' by next to nothing, and Bi's in Bi₂Se₃ by over half.", "The remaining notes are on the crystal's structure and ground state.", "A real form can lie above another if it is made at high pressure or temperature. DFT can also misrank two forms, as r²SCAN puts rutile above anatase, and hcp Co above bcc.", "Tm is calculated as trivalent, with its 4f electrons held in the core, so their moment and levels are left out. Its PAW file is pslibrary's, regenerated with an added f projector that was set by agreement with VASP.", "The ground state's values with spin–orbit coupling are our DFT code's without it, plus the changes that VASP finds in r²SCAN, since our DFT code can't add it with our PAW files that hold 4f electrons in the core."], "caution": "The crystal's structure or ground state is in some doubt; see the notes after the results.", "values": {"sites": {"Ir": {"isomer_shift_mm_per_s": 1.06, "quadrupole_splitting_mm_per_s": -3.44, "Vzz_1e21_V_per_m2": -22.3, "asymmetry": 0, "Vzz_axis": "along ⟨111⟩"}}}, "structure": {"origin_choice": 2, "cell": {"a": 7.478}, "sites": [["Tm", "8a", 0.125, 0.125, 0.125], ["Ir", "16d", 0.5, 0.5, 0.5]], "relaxed_in": "r²SCAN", "starting_structure": "a measured one from the Crystallography Open Database"}, "ground_state": {"method": "r²SCAN", "program": "our DFT code", "energy_above_hull_meV_per_atom": 14, "magnetic_order_without_4f_moments": "none"}, "notes_on_the_results": {"notes": ["The parameters are for atoms at rest. Velocities are for the γ ray of 73 keV. The splitting has the sign of eQVzz, for the ground level's tabulated quadrupole moment Q of +751 mb (Stone, IAEA, INDC(NDS)-0833, 2021).", "By Löwdin's projections in our DFT code, Ir's d orbitals hold 7.97 electrons, and dxy + dx²−y² − (dxz + dyz)/2 − dz² is +0.24, with z along the axis of Vzz. These counts move charge from anions to cations, so they compare only between sites with like neighbours, and to about 0.03 electron. A positive imbalance makes Vzz more positive, but uneven p orbitals, which aren't counted, often outweigh it.", "The isomer shift is against Ir metal, from the density at the nucleus by a straight line that is fitted to the measured shifts of 7 sites. So few sites make the known error itself unsure, and five of them are complex ions, which we calculated in salts of our own choice. Any hyperfine field from the 4f moments of Tm is left out.", "The remaining notes are on the crystal's structure and ground state.", "The crystal lies 14 meV per atom above another structure of this formula, one from OQMD in space group P6_3/mmc.", "Spin–orbit coupling takes the ground state's density of states at the Fermi level from 0.54 to 0.65 per eV per atom."]}, "run_times": {"this_property": ["Our DFT code, r²SCAN single point with electric field gradients (6 atoms, 16×16×16 k-mesh): 30 s on 4 vCPUs (Intel Xeon).", "Our DFT code, r²SCAN single point with electric field gradients on a coarser k-mesh as a check (6 atoms, 12×12×12 k-mesh): 24 s on 4 vCPUs (Intel Xeon).", "Our DFT code, r²SCAN single point (6 atoms, 1,024 k-points): 7 s on 4 vCPUs (AMD EPYC).", "Together these used 4.1 vCPU-minutes."]}}